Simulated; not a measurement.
{"formula": "PaSnI6", "space_group": "C2/m", "property": "Bader charges", "method": {"name": "r²SCAN+rVV10, with Bader's analysis of the density", "program": "our DFT code", "known_error": "In our tests on over 100 crystals, our DFT code's and VASP's mean charges of an element differed by 0.01 e in the median, and by about 0.3 e at most, in perchlorates, where our DFT code's match a calculation with all the electrons."}, "notes": ["A Bader charge is not an oxidation state: in a salt it's usually smaller, and in an alloy it also counts how the atoms share the space.", "Our own script averages the atoms' charges, and gives any maximum of the density on a bond between two like atoms of a non-metal or metalloid to those atoms.", "The values leave out spin–orbit coupling.", "The remaining notes are on the crystal's structure and ground state.", "Few compounds of Pa have been made, so a missing competing phase is likelier than usual.", "A partly filled 5f shell has several states in r²SCAN, and a calculation can end in one that is up to 0.1 eV per atom above the lowest, with another gap and another ranking of the magnetic orders.", "r²SCAN puts the filled 5f levels of protactinium too high and the empty ones too low, so the real gap may be much wider than r²SCAN's, as it was by 1.5 to 2 eV in our tests of three dioxides.", "With spin–orbit coupling a gap in r²SCAN+rVV10 is usually too narrow, so it needn't be nearer the real one than the gap without.", "r²SCAN+rVV10 can choose the wrong magnetic order, or give one to a crystal that really has none."], "caution": "The crystal's structure or ground state is in some doubt; see the notes after the results.", "values": {"mean_charges_e": {"Pa": 2.08, "Sn": 1.02, "I": -0.52}, "mean_basin_volumes_Å3": {"Pa": 22.5, "Sn": 24.7, "I": 50.1}}, "structure": {"cell": {"a": 7.63, "b": 12.74, "c": 7.602, "beta": 108.06}, "sites": [["Pa", "2a", 0, 0, 0], ["Sn", "2d", 0, 0.5, 0.5], ["I", "4i", 0.2493, 0, 0.7611], ["I", "8j", 0.2383, 0.1676, 0.2458]], "relaxed_in": "r²SCAN+rVV10", "starting_structure": "a calculated one from the Alexandria database"}, "ground_state": {"method": "r²SCAN+rVV10", "program": "our DFT code", "energy_above_hull_meV_per_atom": 11, "magnetic_order": "antiferromagnetic"}, "notes_on_the_results": {"notes": ["The remaining notes are on the crystal's structure and ground state.", "The ground state's moments on protactinium are the spins alone, without the orbital moments that spin–orbit coupling brings. The real moments on protactinium, and their order, may be quite different, or they may vanish.", "The spins lie 7.4 Å or more apart and hardly couple, so they would be paramagnetic at all but the lowest temperatures."]}, "run_times": {"this_property": ["Our DFT code, r²SCAN+rVV10 single point with Bader charges (16 atoms, 60 k-points, spin-polarised): 2.1 min on 16 vCPUs (Intel Xeon)."]}}